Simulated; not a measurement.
{"formula": "BaPdWO6", "space_group": "P312", "property": "dielectric response", "method": {"name": "r²SCAN perturbation theory, at 0 K", "program": "dft", "known_error": "In our tests against measurements, in r²SCAN, electronic permittivities over 5, in transition metals' compounds, were typically 16% too high (12 crystals), and static ones under 20 in those compounds were 13% off (10, mostly measured at room temperature)."}, "notes": ["The indices and the reflectance, at normal incidence, hold well below the gap and above the vibrations, and the polarisability is by Clausius and Mossotti's relation. A single permittivity is a mean over directions, and the single index and the reflectance follow from the mean electronic permittivity. The principal indices are listed lowest first, and the birefringence is their spread.", "Tensors have x along a and y in the plane of a and b, and a Born tensor is that of the atom at its site's listed position, with a row for each direction of the field.", "The listed frequencies are harmonic, at Γ and transverse, with each degenerate set given once. Stability away from Γ wasn't calculated.", "The static permittivity is for a cell that keeps its shape, so it leaves out any part from a piezoelectric strain.", "The values leave out spin–orbit coupling.", "The remaining notes are on the crystal's structure and ground state.", "In our tests on compounds of Rh, Ir, Pd, Pt or Au with oxygen or a halogen, the gap in r²SCAN was typically 30 to 50% narrower than HSE06's, which may itself be too wide."], "caution": "Some of these results are doubtful; see the notes after them.", "structure": {"cell": {"a": 5.256, "c": 5.719}, "sites": [["Ba", "1a", 0, 0, 0], ["Pd", "1d", "1/3", "2/3", 0.5], ["W", "1f", "2/3", "1/3", 0.5], ["O", "6l", 0.3895, 0.0112, 0.6897]], "relaxed_in": "r²SCAN", "starting_structure": "a calculated one from the Alexandria database"}, "values": {"static_permittivity": 16.1, "electronic_permittivity": 5.07, "ionic_permittivity": 11.0, "refractive_index": 2.25, "principal_refractive_indices": [1.843, 2.431, 2.431], "birefringence": 0.588, "reflectance_below_the_gap": 0.148, "electronic_polarisability_Å3_per_formula_unit": 18.8, "static_permittivity_tensor": [[16.6, 0, 0], [0, 16.6, 0], [0, 0, 15.0]], "electronic_permittivity_tensor": [[5.91, 0, 0], [0, 5.91, 0], [0, 0, 3.4]], "born_charges_e": [{"site": "Ba", "mean": 3.08, "tensor": [[2.66, 0, 0], [0, 2.66, 0], [0, 0, 3.91]]}, {"site": "Pd", "mean": 3.13, "tensor": [[4.1, 0, 0], [0, 4.1, 0], [0, 0, 1.19]]}, {"site": "W", "mean": 6.74, "tensor": [[8.37, 0, 0], [0, 8.37, 0], [0, 0, 3.49]]}, {"site": "O", "mean": -2.16, "tensor": [[-1.36, 0.39, 0.72], [-0.47, -3.68, 0.61], [0.61, 0.23, -1.43]]}], "infrared_active_frequencies_cm-1": [80, 88, 140, 175, 231, 258, 314, 473, 511, 523, 544, 578, 604], "permittivity_that_each_adds": [3.38, 2.13, 0.03, 0.83, 0.08, 0.73, 0.14, 2.94, 0.06, 0.11, 0.31, 0.04, 0.23], "other_optical_frequencies_cm-1": [297, 591, 769], "highest_polar_longitudinal_frequency_cm-1": 687}, "ground_state": {"method": "r²SCAN", "program": "dft", "energy_above_hull_meV_per_atom": 79, "magnetic_order": "none"}, "notes_on_the_results": {"notes": ["The k-mesh may be coarse for the vibrations. It wasn't refined further, since a small error in their forces would change the static permittivity by under 4%.", "Of the 11.0 that the ions add to the mean permittivity, 3.38 comes from the vibration at 80 cm⁻¹ (kinetic energy 36% Ba, 35% O and 26% Pd), 2.94 from that at 473 cm⁻¹ (79% O and 19% Pd) and 2.13 from that at 88 cm⁻¹ (73% Ba and 12% W). The polar vibrations' mean frequency, weighted by what each adds and taken over inverse squares, is 113 cm⁻¹.", "The lowest optical vibration's kinetic energy is 36% Ba, 35% O and 26% Pd, and the highest one's 100% O."]}, "run_times": {"this_property": ["r²SCAN DFPT Γ-point phonons, permittivity and Born charges with their ground state (9 atoms, 5×5×5 k-mesh, further k-points of its own for the field's response): 38 s on 16 vCPUs (Intel Xeon)."]}}